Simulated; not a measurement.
{"formula": "Ag3Zn5", "space_group": "Cmmm", "property": "Bader charges", "method": {"name": "r²SCAN, with Bader's analysis of the density", "program": "our DFT code", "known_error": "In our tests on over 100 crystals, our DFT code's and VASP's mean charges of an element differed by 0.01 e in the median, and by about 0.3 e at most, in perchlorates, where our DFT code's match a calculation with all the electrons."}, "notes": ["Sites are numbered by element in the order of the structure's list, and are given only where an element's atoms differ by 0.05 e or more.", "A Bader charge is not an oxidation state: in a salt it's usually smaller, and in an alloy it also counts how the atoms share the space.", "Our own script averages the atoms' charges, and gives any maximum of the density on a bond between two like atoms of a non-metal or metalloid to those atoms.", "Electrons between the atoms, as in an electride, count as an atom's unless the density has a maximum there."], "structure": {"cell": {"a": 6.235, "b": 8.833, "c": 4.404}, "sites": [["Ag", "2a", 0, 0, 0], ["Ag", "4j", 0, 0.2391, 0.5], ["Zn", "2b", 0.5, 0, 0], ["Zn", "4e", 0.25, 0.25, 0], ["Zn", "4h", 0.2697, 0, 0.5]], "relaxed_in": "r²SCAN", "starting_structure": "a calculated one from the Alexandria database"}, "values": {"mean_charges_e": {"Ag": -0.31, "Zn": 0.19}, "charges_of_unlike_sites_e": {"Zn1": -0.01, "Zn2": 0.24, "Zn3": 0.23}, "mean_basin_volumes_Å3": {"Ag": 17.7, "Zn": 13.7}}, "ground_state": {"method": "r²SCAN", "program": "our DFT code", "energy_above_hull_meV_per_atom": 32, "magnetic_order": "none"}, "run_times": {"this_property": ["Our DFT code, r²SCAN single point with Bader charges (8 atoms, 720 k-points): 33 s on 4 vCPUs (AMD EPYC)."]}}